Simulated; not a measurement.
{"formula": "CuAl", "space_group": "C2/m", "property": "optical response and colour of a metal", "method": {"name": "r²SCAN", "program": "dft", "known_error": "In our tests on 21 metals, its reflectance near 633 nm missed the measured one by 4 percentage points in the median, but by 19 to 28 in copper, TiN and AuAl₂, and in an earlier test by 38 in VN."}, "notes": ["The spectrum is that of independent particles, without local fields or spin–orbit coupling. The free electrons' damping isn't calculated, but taken as 0.1 eV. The transitions between bands are smeared by 0.1 eV, and their lifetimes, which would smooth peaks and dips, are left out.", "A reflectance is a flat surface's at normal incidence, and the colour is that of its mirror reflection in daylight. They and ε are means over polarisations. The film is free-standing and has that mean ε, and the sunlight is AM1.5G. The sphere is far smaller than the wavelength, and a value for a range is a mean over photon energy. The dip is the lowest clear local minimum from 390 to 750 nm, and its place is only rough.", "r²SCAN puts the filled d bands of Cu too high, so any transitions from them begin too low, in a true metal by some tenths of an eV.", "The lowest plasmon is taken as the first energy at which ε₁ rises through zero with an ε₂ under 2, or under 5 if that zero is sharp. The strongest peak of energy loss can lie far higher. Over 8 eV ε₁ often grazes zero, so the plasmon can be many eV wide, and another zero could have counted. Its energy hasn't been tested against measurement."], "values": {"unscreened_plasma_energy_of_free_electrons_eV": 6.81, "least_unscreened_plasma_energy_over_polarisations_eV": 5.88, "polarisation_of_plasmon_and_onset": "in the direction in which the crystal conducts best", "lowest_plasmon_eV": 16.55, "interband_onset_eV": null, "reflectance_percent": {"450 nm": 61, "550 nm": 54, "633 nm": 50, "650 nm": 51}, "permittivity_at_633_nm": {"ε1": 3.1, "ε2": 19}, "dip_in_reflectance": {"wavelength_nm": 620, "reflectance_percent": 50}, "interband_ε2": {"0.5 eV": 35, "0.75 eV": 23, "1 eV": 17, "1.25 eV": 15, "1.5 eV": 16, "2 eV": 19, "3 eV": 22, "5 eV": 5.5}, "colour_CIELAB": {"L*": 78, "a*": -1, "b*": -7, "C*": 7}, "sunlight_absorbed_by_an_opaque_piece_percent": 35, "daylight_through_a_10_nm_film_percent": 19, "width_of_hyperbolic_range_eV": 0.0, "absorption_of_a_small_sphere_in_water_um2_per_um3": {"400 to 700 nm": 11, "700 to 1350 nm": 6.3}, "mean_interband_ε2_from_800_to_2500_nm": 20}, "structure": {"cell": {"a": 11.996, "b": 4.06, "c": 6.862, "beta": 124.99}, "sites": [["Cu", "2a", 0, 0, 0], ["Cu", "4i", 0.1085, 0, 0.4454], ["Cu", "4i", 0.2578, 0, 0.2753], ["Al", "2d", 0, 0.5, 0.5], ["Al", "4i", 0.1557, 0, 0.8499], ["Al", "4i", 0.3771, 0, 0.7584]], "relaxed_in": "r²SCAN", "starting_structure": "a measured one from the Crystallography Open Database"}, "ground_state": {"method": "r²SCAN", "program": "dft", "energy_above_hull_meV_per_atom": 0, "magnetic_order": "none"}, "notes_on_the_results": {"notes": ["The free electrons' plasma energy is 6.81 eV (7.2 along b, 7.2 at 12° from c and 5.9 at 47° from a). The plasmon is given for light polarised in the direction in which the crystal conducts best. That polarisation's ε₁ first rises through zero at 1.62 eV, but with an ε₂ of 14 that is too damped to count as a plasmon. The lowest zero that is sharp, or has little loss, is the plasmon at 16.55 eV.", "Up to 8 eV, the mean ε₂ of the transitions between bands has a local peak of 26 at 2.6 eV. For light polarised in the direction in which the crystal conducts best, the ε₂ of the transitions between bands is already over 1 at 0.3 eV, the lowest energy that is looked at, so no onset is given. A clear window, in which it stays under 1 just above the plasmon, is looked for only where the plasmon lies under 5 eV.", "At 633 nm, depending on the polarisation, the reflectance runs from 48 to 52%, a contrast of 4 points.", "The absorption of a small sphere of it in water has no strong, clear peak between 0.5 and 5 eV, but rises to 93 μm² per μm³ by 5 eV. The sphere's plasmon needs ε₁ near −3.5 and a small ε₂.", "From 1.52 eV to 1.87 eV, ε₁ is negative for one polarisation and positive for another, and that is the widest of several such stretches. But to count as hyperbolic it has to be larger in size than ε₂ in both, and no such range is 0.05 eV wide. Within that stretch it comes nearest at 1.78 eV, where ε is −3.7 + 15i at 19° from a and 4.7 + 21i at 54° from c."]}, "run_times": {"this_property": ["r²SCAN single point with independent-particle optics (10 atoms, 480 k-points, 43 empty bands): 8.8 min on 16 vCPUs (AMD EPYC)."]}}